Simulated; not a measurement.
{"formula": "Y3AuIn3Ge2", "space_group": "P-62m", "property": "plasma frequency and Fermi velocity", "method": {"name": "r²SCAN", "program": "The DFT code and BoltzTraP2 26.3.1", "known_error": "In our tests on 28 metals, its plasma frequencies missed the measured ones by 13% in the median and were mostly too high, most of all in the magnets Fe and FeSn, at 1.7 and 2.6 times the measured."}, "notes": ["BoltzTraP2 interpolated the bands from 96 irreducible k-points. The sums over the Fermi surface are at 300 K, without spin–orbit coupling. The plasma frequency is Drude's, unscreened. All electrons are taken to have one mean free path λ, which isn't calculated. Correlations that make electrons heavier are left out."], "structure": {"cell": {"a": 7.407, "c": 4.326}, "sites": [["Y", "3f", 0.4074, 0, 0], ["Au", "1a", 0, 0, 0], ["In", "3g", 0.7506, 0, 0.5], ["Ge", "2d", "1/3", "2/3", 0.5]], "relaxed_in": "r²SCAN", "starting_structure": "a calculated one from the Alexandria database"}, "values": {"plasma_frequency_eV": 3.45, "rms_fermi_velocity_1e5_m_per_s": 4.39, "resistivity_times_mean_free_path_1e-16_ohm_m2": 19.8, "lowest_plasma_frequency_eV": 3.0, "highest_plasma_frequency_eV": 3.65, "resistivity_times_mean_free_path_along_best_axis_1e-16_ohm_m2": 18.2, "resistivity_times_mean_free_path_along_worst_axis_1e-16_ohm_m2": 24.2}, "ground_state": {"method": "r²SCAN", "program": "dft", "energy_above_hull_meV_per_atom": 47, "magnetic_order": "none"}, "notes_on_the_results": {"notes": ["The plasma frequency is 3.65 eV in the ab plane and 3.00 along c, with a root mean square of 3.45. On their own k-mesh, these sums have 0.54 states per eV and atom at the Fermi level.", "The resistivity times λ is 18.2 × 10⁻¹⁶ Ω m² in the ab plane and 24.2 along c, with a harmonic mean of 19.8."]}, "run_times": {"this_property": ["r²SCAN single point with band energies, 2 runs (9 atoms, 243 k-points): 23 s (bands at 48 k-points) and 27 s (bands at 96 k-points) on 4 vCPUs (AMD EPYC).", "r²SCAN single point with band energies (9 atoms, 243 k-points, bands at 320 k-points): 21 s on 16 vCPUs (AMD EPYC).", "BoltzTraP2, band interpolation and Boltzmann transport, 2 runs (9 atoms): 5 s (5 bands, 48 irreducible k-points) and 6 s (6 bands, 96 irreducible k-points) on 4 vCPUs (AMD EPYC).", "Together these used 9.7 vCPU-minutes."]}}